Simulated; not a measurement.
{"material": "Al0.75Sc0.25N with Hf on 6.25% of the cation sites and compensating vacancies on 2.08% of the cation sites, as a (0001) film at -2% biaxial strain", "wanted": "its permittivity, stiffness and piezoelectric constants", "series": ["Al0.75Sc0.25N with 3 Hf on cation sites and 1 cation vacancy, in a cell of 48 formula units, as a film: the strain changes", "Al0.75Sc0.25N with 3 X on cation sites and 1 cation vacancy, in a cell of 48 formula units, as a film at -2% strain: the element X changes"], "method": "Plane-wave PAW DFT in our DFT code, at 0 K, in a neutral periodic cell of 48 formula units, Al32Sc12Hf3N48, with a smooth cutoff centred at 570 eV (510 in HSE06). Structures were searched with the learned potential PET-MAD, and relaxed on the forces of r²SCAN+rVV10. The cations are in one fixed quasi-random arrangement. Vacancies and guest anions are on the lowest sites that a search of the stress-free phase found. The film is a bulk cell with no surfaces, whose plane is held at this strain from the same composition's stress-free wurtzite phase (positive is tensile). Its height is free. Values in r²SCAN, PBEsol and LDA are each relaxed again in that functional, on its own lattice. Gaps are between the last filled and the first empty level on four k-points that include Γ, after a search for lower electronic states, and HSE06's are on the r²SCAN+rVV10 structures. Optical permittivities and Born charges are by perturbation theory, on k-points that our DFT code refines. The ions' harmonic response, the stiffness and the Berry phases are by finite differences on the k-point (¼, ¼, ¼).", "definitions": "Permittivities are relative and at fixed strain, stiffnesses are at fixed field, and piezoelectric constants are the proper ones. All are those of one domain, with no part from moving walls, hopping defects or a change of phase. Axis 3 is c, from a cation to the anion that it bonds along c, and the tensors are averaged about it. d33f = e33/C33 and e31f = e31 − e33·C13/C33 are a clamped film's, kt² = e33²/(e33² + ε₀·ε33·C33), and the sound speed is the longitudinal one at open circuit. Stiffnesses are the slopes of the stress in the strained state, and C13 is that of σ3. The effective polar frequency is that at which one vibration with all the Born charges' strength would give the ions' part of the permittivity. The shifts are means along axis 3, for a field or a strain along it, and linearity is tested only there. Coordinations are Hoppe's effective ones.", "known_errors": ["Mean errors of r²SCAN+rVV10 against measurements at room temperature, with marks that were set beforehand: undoped wurtzites' stiffness, 5% on 15 values (mark 10%); undoped wurtzites' piezoelectric constants, 17% on 6 values (mark 20%); undoped wurtzites' static permittivity, 8% on 5 values (mark 15%); AlScN's stiffness, 5% on 14 values (mark 10%) and 8% on 6 changes with doping (mark 50%); AlScN's piezoelectric constants e, 10% on 11 values (mark 20%) and 22% on 2 changes with doping (mark 50%); AlScN's piezoelectric constants d, 13% on 7 values (mark 30%); d33 in wurtzite alloys other than AlScN, 57% on 4 values (mark 30%), which misses; their gain in d33, 37% on 6 changes with doping (mark 50%); AlN alloys' coupling, 36% on 7 values (mark 30%) and 65% on 2 changes with doping (mark 50%), which misses; AlN alloys' sound speed, 6% on 5 values (mark 7%) and 20% on 3 changes with doping (mark 50%); AlN alloys' static permittivity, 19% on 8 values (mark 20%); wurtzites' optical permittivity, 12% on 11 values (mark 10%) and 37% on 5 changes with doping (mark 50%), which misses.", "For AlN and its alloys alone, the sizes were off by these amounts: static permittivity −35 to +15% (9 values); constants e −13 to +24% (14 values); constants d −22 to +28% (9 values); coupling −4 to +94% (7 values); stiffness −16 to +14% (19 values); optical permittivity −6 to −3% (3 values).", "Most alloys' measured values are films' or resonators', and laboratories differ by up to about half, so that error may not all be the method's. Strained films, GaN's piezoelectric constants and hosts other than AlN, GaN and ZnO weren't checked against measurements.", "Against denser k-meshes, in three alloys, the semilocal permittivities, stiffnesses and e33 moved by 0.2% at most, and the shears' e by under 2%.", "In 8 polar cells VASP, along our DFT code's patterns of shifts, differed on average by 12.6% in the ions' part of ε33, 1.2% in e33 and 0.3% in C33.", "In 12 nitride alloys, the standard deviation between two or three quasi-random arrangements was 0 to 8% in e33, 1 to 12% in d33f and 0 to 5% in ε33."], "phases": {"wurtzite": {"static_permittivity_33": {"r²SCAN+rVV10": 13.65, "r²SCAN": 13.65, "PBEsol": 14.61, "LDA": 14.42}, "static_permittivity_11": {"r²SCAN+rVV10": 9.28, "r²SCAN": 9.3, "PBEsol": 9.86, "LDA": 9.69}, "optical_permittivity_33": {"r²SCAN+rVV10": 5.24, "r²SCAN": 5.22, "PBEsol": 5.75, "LDA": 5.7}, "optical_permittivity_11": {"r²SCAN+rVV10": 4.97, "r²SCAN": 4.95, "PBEsol": 5.41, "LDA": 5.37}, "e33_C_per_m2": {"r²SCAN+rVV10": 2.25, "r²SCAN": 2.14, "PBEsol": 2.39, "LDA": 2.54}, "e31_C_per_m2": {"r²SCAN+rVV10": -0.74, "r²SCAN": -0.72, "PBEsol": -0.75, "LDA": -0.78}, "e15_C_per_m2": {"r²SCAN+rVV10": -0.36, "r²SCAN": -0.35, "PBEsol": -0.37, "LDA": -0.38}, "d33f_pm_per_V": {"r²SCAN+rVV10": 9.12, "r²SCAN": 8.63, "PBEsol": 10.82, "LDA": 11.09}, "e31f_C_per_m2": {"r²SCAN+rVV10": -1.94, "r²SCAN": -1.83, "PBEsol": -2.15, "LDA": -2.31}, "thickness_coupling_kt2_percent": {"r²SCAN+rVV10": 14.5, "r²SCAN": 13.3, "PBEsol": 16.7, "LDA": 18.1}, "C33_GPa": {"r²SCAN+rVV10": 247, "r²SCAN": 248, "PBEsol": 221, "LDA": 229}, "C11_GPa": {"r²SCAN+rVV10": 322, "r²SCAN": 322, "PBEsol": 302, "LDA": 315}, "C12_GPa": {"r²SCAN+rVV10": 170, "r²SCAN": 167, "PBEsol": 164, "LDA": 174}, "C13_GPa": {"r²SCAN+rVV10": 132, "r²SCAN": 129, "PBEsol": 129, "LDA": 137}, "C44_GPa": {"r²SCAN+rVV10": 93, "r²SCAN": 93, "PBEsol": 86, "LDA": 90}, "sound_speed_along_c_km_per_s": {"r²SCAN+rVV10": 8.48, "r²SCAN": 8.45, "PBEsol": 8.14, "LDA": 8.25}, "gap_eV": {"r²SCAN+rVV10": 2.79, "r²SCAN": 2.8, "PBEsol": 2.45, "LDA": 2.46, "HSE06": 3.61}, "lattice_constants_A": {"r²SCAN+rVV10": [3.208, 5.037], "r²SCAN": [3.211, 5.051], "PBEsol": [3.216, 5.026], "LDA": [3.193, 4.975]}, "what_explains_them_in_r²SCAN+rVV10": {"c_over_a": 1.57, "mean_u": 0.3937, "least_and_most_buckling_of_a_column_A": [0.07, 0.65], "volume_per_cation_site_A3": 22.45, "density_g_per_cm3": 4.023, "by_element": {"Al": {"coordination": 4.0, "bond_A": 1.887, "bader_charge_e": 2.5, "born_charge_11_33_e": [2.63, 2.73], "shift_against_N_pm_per_MV_per_cm": 0.25, "shift_against_N_pm_per_percent_of_strain": 0.84}, "Sc": {"coordination": 4.0, "bond_A": 2.064, "bader_charge_e": 1.88, "born_charge_11_33_e": [3.03, 3.3], "shift_against_N_pm_per_MV_per_cm": 0.49, "shift_against_N_pm_per_percent_of_strain": 2.53}, "Hf": {"coordination": 4.4, "bond_A": 2.073, "bader_charge_e": 2.35, "born_charge_11_33_e": [3.66, 4.51], "shift_against_N_pm_per_MV_per_cm": 0.57, "shift_against_N_pm_per_percent_of_strain": 1.35}, "N": {"coordination": 3.7, "bond_A": 1.926, "bader_charge_e": -2.28, "born_charge_11_33_e": [-2.74, -2.92]}}, "mean_stress_in_the_plane_GPa": -6.7, "vacancies'_and_guest_anions'_sites": [{"what": "cation vacancy", "bonded_sites": ["N", "N", "N", "N"], "nearest_dopant_A": 3.1}], "effective_polar_frequency_11_33_per_cm": [627, 477], "ions'_part_of_the_permittivity_33": {"linear": 8.4, "between fields of ±1 MV/cm": 8.39}, "with_the_ions_clamped": {"e33_C_per_m2": -0.55, "C33_GPa": 407}, "ions'_part_of_e33_C_per_m2": {"linear": 2.8, "between strains of ±0.5%": 2.8}}}}, "changes": {"from": "Al0.75Sc0.25N with Hf on 6.25% of the cation sites and compensating vacancies on 2.08% of the cation sites, as a (0001) film at 0% biaxial strain", "the wurtzite phase's static permittivity along c": {"r²SCAN+rVV10": -1.25, "r²SCAN": -1.33, "PBEsol": -1.51, "LDA": -1.36, "methods_agree_on_the_sign": "yes"}, "the wurtzite phase's e33, in C/m²": {"r²SCAN+rVV10": -0.47, "r²SCAN": -0.53, "PBEsol": -0.54, "LDA": -0.49, "methods_agree_on_the_sign": "yes"}, "the wurtzite phase's d33 with its plane clamped, in pm/V": {"r²SCAN+rVV10": -3.27, "r²SCAN": -3.55, "PBEsol": -4.42, "LDA": -4.1, "methods_agree_on_the_sign": "yes"}, "the wurtzite phase's thickness coupling kt², in %": {"r²SCAN+rVV10": -5.8, "r²SCAN": -6.4, "PBEsol": -7.1, "LDA": -6.7, "methods_agree_on_the_sign": "yes"}, "the wurtzite phase's C33, in GPa": {"r²SCAN+rVV10": 28, "r²SCAN": 29, "PBEsol": 29, "LDA": 29, "methods_agree_on_the_sign": "yes"}}, "r²SCAN+rVV10_structure_of_the_wurtzite_phase": {"cell_A": [[9.624, 0.0, 0.0], [0.0, 11.113, 0.0], [0.0, 0.0, 10.074]], "fractional_positions": {"Al": "0.0001 0.0041 0.0035; 0.1613 0.2511 0.0029; 0.9994 0.1636 0.2525; 0.1635 0.4072 0.2485; 0.9964 0.9996 0.5041; 0.1532 0.2538 0.5014; 0.9975 0.1624 0.7562; 0.1644 0.4173 0.7561; 0.0000 0.4914 0.9988; 0.1577 0.9229 0.2584; 0.0067 0.4992 0.5053; 0.1605 0.7540 0.5130; 0.9927 0.6695 0.7537; 0.1616 0.9213 0.7509; 0.3293 0.1724 0.2656; 0.5010 0.4076 0.2629; 0.5083 0.2450 0.4971; 0.3316 0.4956 0.0070; 0.4985 0.7568 0.0005; 0.5058 0.9234 0.2611; 0.5129 0.7543 0.5035; 0.5012 0.9159 0.7467; 0.8392 0.2452 0.0044; 0.6672 0.1614 0.2571; 0.6733 0.9973 0.5062; 0.8371 0.2340 0.5047; 0.6717 0.1564 0.7513; 0.8366 0.7577 0.9991; 0.8339 0.9247 0.2585; 0.8299 0.7530 0.5058; 0.6741 0.6837 0.7533; 0.8416 0.9180 0.7494", "Sc": "0.1611 0.7510 0.9831; 0.3283 0.0031 0.0100; 0.4996 0.2513 0.0013; 0.3301 0.9942 0.4859; 0.3267 0.1672 0.7339; 0.5058 0.4172 0.7202; 0.3357 0.6732 0.2460; 0.3328 0.4978 0.4833; 0.3378 0.6669 0.7421; 0.6719 0.9944 0.9951; 0.8223 0.4096 0.2775; 0.6629 0.6698 0.2493", "Hf": "0.9994 0.6684 0.2496; 0.8388 0.4123 0.7109; 0.6719 0.5037 0.9726", "N": "0.9984 0.0025 0.1930; 0.1640 0.2450 0.1935; 0.0010 0.1593 0.4404; 0.1505 0.4105 0.4324; 0.0020 0.0027 0.6918; 0.1410 0.2602 0.6898; 0.0010 0.1658 0.9459; 0.1666 0.4168 0.9468; 0.0027 0.4924 0.1884; 0.1624 0.7656 0.1892; 0.9999 0.6652 0.4534; 0.1441 0.9079 0.4428; 0.0158 0.5126 0.6937; 0.1515 0.7575 0.7057; 0.9805 0.6538 0.9445; 0.1555 0.9273 0.9368; 0.3302 0.0042 0.2272; 0.4993 0.2422 0.2098; 0.3260 0.1795 0.4567; 0.5033 0.4031 0.4476; 0.3311 0.9854 0.6937; 0.5176 0.2361 0.6863; 0.3196 0.1741 0.9405; 0.4877 0.4223 0.9347; 0.3322 0.4857 0.2007; 0.4977 0.7717 0.1851; 0.3331 0.6881 0.4577; 0.5175 0.9161 0.4459; 0.3188 0.4924 0.6874; 0.5159 0.7568 0.6907; 0.3446 0.6590 0.9561; 0.4929 0.9116 0.9330; 0.6682 0.0010 0.2020; 0.8323 0.2380 0.1949; 0.6719 0.1594 0.4447; 0.8516 0.4012 0.4873; 0.6712 0.9937 0.6988; 0.8330 0.2254 0.6912; 0.6795 0.1701 0.9377; 0.8504 0.4017 0.9367; 0.6543 0.4892 0.1835; 0.8381 0.7670 0.1864; 0.6724 0.6839 0.4429; 0.8365 0.9183 0.4473; 0.6779 0.5191 0.7477; 0.8381 0.7558 0.6942; 0.6683 0.6905 0.9485; 0.8531 0.9134 0.9362"}}, "run_times": ["one phase's search with PET-MAD, and its r²SCAN+rVV10 relaxations in our DFT code (95 atoms): 389 s on 4 vCPUs (AMD EPYC).", "one phase's search with PET-MAD, and its r²SCAN+rVV10 relaxations in our DFT code (95 atoms): 400 s on 8 vCPUs (AMD EPYC).", "one phase's r²SCAN+rVV10 relaxations in our DFT code as a clamped film, with starts and steps from PET-MAD (95 atoms): 121 s on 8 vCPUs (AMD EPYC).", "r²SCAN+rVV10 relaxations and responses to fields and strains, for 1 phase, in our DFT code (95 atoms): 1,050 s on 16 vCPUs (Intel Xeon).", "the phases relaxed again in r²SCAN, in our DFT code, with steps from PET-MAD (95 atoms): 165 s on 8 vCPUs (Intel Xeon).", "r²SCAN relaxations and responses to fields and strains, for 1 phase, in our DFT code (95 atoms): 1,963 s on 16 vCPUs (Intel Xeon).", "the phases relaxed again in PBEsol, in our DFT code, with steps from PET-MAD (95 atoms): 68 s on 8 vCPUs (AMD EPYC).", "PBEsol relaxations and responses to fields and strains, for 1 phase, in our DFT code (95 atoms): 542 s on 16 vCPUs (Intel Xeon).", "the phases relaxed again in LDA, in our DFT code, with steps from PET-MAD (95 atoms): 215 s on 8 vCPUs (Intel Xeon).", "LDA relaxations and responses to fields and strains, for 1 phase, in our DFT code (95 atoms): 454 s on 16 vCPUs (Intel Xeon).", "HSE06 single points in our DFT code, with a search for lower electronic states (95 atoms): 292 s on 16 vCPUs (Intel Xeon Platinum 8375C)."]}